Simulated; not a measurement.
{"material": "amorphous SiO₂/largely crystalline HfO₂ with an oxide layer of 50% Ga and 50% Tc", "family": "dipole layers between amorphous silica and largely crystalline hafnia", "design": {"dopant": "Ga", "codopant": "Tc", "share": 50}, "added_cations_1e14_per_cm2": {"Ga": 3.63, "Tc": 3.63}, "method": "Learned potentials made this structure. NEP89 quenched the two films, and PET-MAD relaxed them, and then, with every mass set to 25 u, melted the middle of the stack at 5000 K, held it at 3200 K for 4.5 ps, cooled it to 1400 K in 9 ps and then to 100 K, and relaxed it. r²SCAN at 500 eV (PAW, Γ point, dipole correction) then relaxed it for up to 12 steps, towards 0.12 eV/Å. Atoms tagged 0 stayed where the potentials put them, and those tagged 2 moved as one body. The undoped stacks' and crystalline oxides' values were calculated beforehand in the DFT code, with the same PAW files. A threshold shift is the vacuum step of a blank, which is the same stack with a layer of HfO₂, less this stack's. In trials with Tc alone, no chain of bonds joined the silica to the hafnia in 8 of 11 cells. The shift of such a cell is that of two separate faces with the oxide between them, and not of a bonded gate stack.", "check_against_measurements": "This method missed its check: for six elements, differences between mean shifts were 0.32 V off, where 0.25 was allowed and predicting no change gives 0.44. That supports a large change's direction, and not its size. The other quantities are unchecked. No measured shift was compared for Ga. No measured shift was compared for Tc.", "limits": "There is no silicon channel, gate metal or fixed charge, and the layer was put at the interface by hand. The potentials have no explicit long-range electrostatics. PET-MAD's energies favour large dipoles more than r²SCAN's do, so it probably exaggerates differences between layers. The slab's free faces can set its gap. The melt's height is fixed by an assumed volume for each oxide, which the added thickness mostly repeats.", "note": "This is one small glass. Its step scatters from glass to glass by 0.6 to 1.2 V, depending on the layer, so only the mean of many is a prediction. A state's shares are as the DFT code divides it among the atoms, and another division would give other shares.", "zero_of_the_shifts": "The blank only adds HfO₂ to HfO₂, which should shift nothing, yet its vacuum step lies 0.26 ± 0.05 V from that of the stack with no layer, for an unknown cause. So the zero of these shifts is unsure by about that much, and those from the blank were mostly more negative than the measured ones. This layer's mean shift is negative from the blank and positive from the stack with no layer, so the calculation doesn't show which way it moves a threshold.", "threshold_shift_of_all_cells_V": {"mean": -0.066, "standard_error": 0.079, "cells": 108, "mean_from_the_stack_with_no_layer": 0.228}, "left_out_of_the_mean_because": "the gap was under 0.2 eV", "r2SCAN": {"vacuum_step_hafnia_less_silica_eV": -2.038, "slab_gap_eV": 0.021, "highest_filled_state_shares": {"Si": 0.04, "O": 0.96, "Hf": 0.0, "Tc": 0.0, "Ga": 0.0}, "lowest_empty_state_shares": {"Si": 0.01, "O": 0.48, "Hf": 0.0, "Tc": 0.5, "Ga": 0.0}, "threshold_shift_V": 0.197, "largest_force_left_eV_per_angstrom": 0.468, "dopants": {"Ga": {"effective_coordination_number": 4.3, "oxygen_bond_angstrom": 1.886, "share_of_its_oxygens_on_Si": 0.29, "share_of_its_oxygens_on_Hf": 0.57}, "Tc": {"effective_coordination_number": 4.19, "oxygen_bond_angstrom": 1.775, "share_of_its_oxygens_on_Si": 0.17, "share_of_its_oxygens_on_Hf": 0.5}}, "Si_O_Si_bridges": 42, "oxygens_on_one_Si": 12, "O_O_bonds": 1}, "structure_from_the_learned_potentials": {"cell_angstrom": [10.5, 10.5, 31.0], "elements": "Si O O O O Si Si O O O Si O Si O O Si Si O Si Si O O O O O O O Si O O Si O O O O O O O Si O Si Si O O Si O Si O O O O Si O O O O Si O O O Si O O Si O O Si O O Si Si Si O O O O Hf O O Hf Hf O O O O O Hf O O O O O Hf O O O Hf O O O O O O Hf O O Hf Hf Hf O O O O O Hf O O Hf Hf Hf O O Hf O O Hf O O O O Hf Hf O O Hf O Hf O Hf Hf O Hf Hf O O O O O Tc O O O O O O Tc O Ga O O O Ga O O O Tc Ga Ga Tc O O O", "tags": "1111101001001000110101010100110100111100100110101001001000011110010110111121112112111211121211222122111121221212211111122222212121221122221222221111111111111111111111111111", "positions_angstrom": [[10.258, 1.639, 14.876], [7.87, 7.403, 10.814], [3.084, 8.826, 11.124], [5.56, 8.64, 15.663], [3.763, 5.477, 21.922], [1.683, 9.349, 6.172], [9.18, 6.755, 9.978], [3.358, 4.165, 8.768], [4.925, 0.256, 5.93], [10.05, 6.215, 11.303], [9.61, 0.079, 6.356], [5.833, 0.377, 8.397], [3.81, 1.641, 11.683], [0.012, 7.313, 9.048], [5.95, 8.423, 5.6], [5.747, 9.278, 8.666], [7.525, 2.236, 10.166], [8.348, 2.844, 11.542], [7.364, 8.308, 6.444], [6.677, 0.274, 11.989], [2.105, 6.207, 8.016], [8.678, 5.565, 15.922], [8.967, 1.576, 6.178], [3.468, 5.756, 17.191], [4.511, 8.769, 7.721], [5.645, 8.803, 10.16], [7.072, 8.589, 8.028], [4.584, 9.181, 6.127], [7.459, 0.631, 10.62], [2.536, 0.696, 12.115], [1.116, 0.447, 8.477], [7.344, 1.038, 13.243], [8.209, 4.13, 6.869], [3.106, 8.949, 5.449], [5.986, 5.163, 15.615], [10.33, 7.869, 14.282], [7.602, 7.216, 14.028], [6.825, 9.207, 12.37], [8.014, 2.541, 7.101], [8.266, 6.064, 8.769], [7.273, 4.964, 16.63], [0.682, 6.831, 7.644], [0.907, 7.991, 6.566], [0.753, 9.335, 12.335], [6.444, 8.025, 11.333], [1.533, 2.036, 8.462], [0.513, 9.364, 13.912], [8.243, 2.182, 8.672], [1.545, 4.97, 10.35], [2.145, 10.183, 7.484], [6.48, 2.259, 6.693], [1.917, 9.917, 11.346], [10.131, 0.107, 7.914], [10.202, 5.732, 6.988], [9.151, 2.584, 14.167], [7.892, 6.78, 6.275], [8.597, 5.654, 7.219], [3.987, 2.076, 7.502], [8.492, 9.428, 6.037], [6.15, 3.015, 10.111], [1.042, 5.625, 11.74], [3.734, 6.489, 10.01], [1.237, 2.146, 14.58], [5.31, 1.259, 7.134], [0.48, 10.253, 5.478], [3.492, 1.998, 10.157], [3.064, 2.584, 8.7], [1.225, 10.339, 9.968], [2.295, 6.651, 12.181], [2.675, 5.5, 9.335], [3.592, 7.307, 11.391], [7.895, 2.566, 13.101], [9.074, 1.111, 19.159], [5.156, 0.795, 11.833], [1.97, 9.39, 23.737], [3.848, 10.274, 16.346], [2.105, 1.378, 21.363], [7.262, 0.308, 21.757], [8.969, 9.39, 23.736], [8.807, 10.47, 17.577], [2.001, 6.424, 21.379], [3.72, 9.064, 25.55], [6.951, 0.515, 17.069], [10.103, 4.072, 19.132], [8.789, 6.57, 19.457], [1.966, 1.418, 23.536], [5.9, 2.274, 17.936], [0.271, 5.375, 21.855], [2.599, 5.417, 19.622], [5.469, 4.139, 23.736], [8.674, 3.085, 21.244], [8.97, 4.142, 23.739], [5.078, 6.836, 16.477], [7.385, 5.537, 21.678], [3.719, 1.371, 25.49], [0.218, 6.623, 25.5], [3.721, 0.003, 24.019], [2.577, 8.084, 17.956], [7.22, 6.622, 25.495], [1.97, 4.142, 23.734], [5.298, 6.07, 19.998], [5.777, 8.85, 20.59], [3.732, 0.258, 21.723], [6.789, 7.39, 19.337], [0.222, 3.812, 25.549], [3.159, 7.987, 21.384], [5.469, 7.918, 25.126], [0.218, 0.005, 24.02], [5.485, 0.417, 20.776], [7.218, 3.812, 25.551], [0.864, 7.142, 19.71], [0.218, 9.066, 25.549], [8.967, 1.418, 23.539], [3.052, 3.05, 21.158], [0.363, 2.522, 18.245], [4.29, 9.626, 13.528], [6.711, 3.538, 13.627], [8.972, 1.206, 21.274], [9.249, 4.861, 20.712], [8.969, 7.918, 25.126], [8.97, 6.67, 23.542], [3.721, 6.622, 25.498], [5.469, 2.667, 25.125], [5.467, 1.417, 23.539], [0.219, 1.372, 25.492], [4.413, 4.129, 20.269], [7.218, 9.063, 25.55], [5.332, 8.124, 18.064], [5.467, 6.665, 23.542], [0.264, 0.575, 21.892], [8.969, 2.667, 25.125], [1.968, 7.919, 25.129], [6.829, 6.182, 17.626], [7.17, 6.994, 21.455], [0.22, 5.257, 24.027], [5.47, 9.389, 23.734], [3.72, 5.256, 24.024], [7.22, 1.371, 25.496], [4.985, 7.269, 21.626], [7.22, 5.254, 24.024], [1.968, 6.67, 23.545], [1.97, 2.667, 25.122], [7.221, 0.005, 24.022], [3.719, 3.813, 25.549], [1.867, 9.406, 14.779], [4.931, 2.56, 16.144], [0.705, 6.228, 17.192], [8.551, 8.527, 16.225], [9.778, 8.197, 19.477], [5.772, 2.518, 20.15], [3.432, 4.241, 14.881], [5.143, 7.208, 11.993], [9.698, 8.916, 20.968], [4.405, 3.636, 18.332], [10.455, 9.199, 18.143], [2.049, 6.504, 18.159], [3.768, 2.834, 12.829], [5.113, 3.479, 14.434], [8.047, 8.955, 18.798], [1.763, 3.311, 17.227], [9.956, 1.475, 16.548], [5.463, 9.814, 17.292], [7.39, 3.552, 17.368], [0.954, 4.542, 12.92], [3.525, 7.35, 15.126], [3.705, 9.122, 14.984], [3.414, 3.735, 16.701], [2.169, 3.458, 13.717], [8.845, 7.233, 15.122], [5.136, 0.471, 18.787], [1.367, 1.482, 19.54], [10.053, 0.056, 14.414]]}, "structure_after_r2SCAN": {"cell_angstrom": [10.5, 10.5, 31.0], "elements": "Si O O O O Si Si O O O Si O Si O O Si Si O Si Si O O O O O O O Si O O Si O O O O O O O Si O Si Si O O Si O Si O O O O Si O O O O Si O O O Si O O Si O O Si O O Si Si Si O O O O Hf O O Hf Hf O O O O O Hf O O O O O Hf O O O Hf O O O O O O Hf O O Hf Hf Hf O O O O O Hf O O Hf Hf Hf O O Hf O O Hf O O O O Hf Hf O O Hf O Hf O Hf Hf O Hf Hf O O O O O Tc O O O O O O Tc O Ga O O O Ga O O O Tc Ga Ga Tc O O O", "tags": "1111101001001000110101010100110100111100100110101001001000011110010110111121112112111211121211222122111121221212211111122222212121221122221222221111111111111111111111111111", "positions_angstrom": [[10.295, 1.752, 14.784], [7.862, 7.448, 10.801], [3.07, 8.851, 11.074], [5.499, 8.882, 15.566], [3.848, 5.848, 21.742], [1.683, 9.349, 6.172], [9.164, 6.781, 9.966], [3.358, 4.165, 8.768], [4.925, 0.256, 5.93], [10.03, 6.253, 11.297], [9.61, 0.079, 6.356], [5.833, 0.377, 8.397], [3.847, 1.651, 11.649], [0.012, 7.313, 9.048], [5.95, 8.423, 5.6], [5.747, 9.278, 8.666], [7.536, 2.24, 10.153], [8.359, 2.894, 11.493], [7.364, 8.308, 6.444], [6.699, 0.304, 11.998], [2.105, 6.207, 8.016], [8.695, 5.708, 15.78], [8.967, 1.576, 6.178], [3.521, 5.852, 16.978], [4.511, 8.769, 7.721], [5.65, 8.848, 10.173], [7.072, 8.589, 8.028], [4.584, 9.181, 6.127], [7.491, 0.65, 10.636], [2.548, 0.742, 12.07], [1.116, 0.447, 8.477], [7.35, 1.124, 13.228], [8.209, 4.13, 6.869], [3.106, 8.949, 5.449], [5.992, 5.415, 15.566], [10.231, 7.95, 14.196], [7.521, 7.162, 13.81], [6.829, 9.241, 12.392], [8.014, 2.541, 7.101], [8.266, 6.064, 8.769], [7.274, 5.164, 16.535], [0.682, 6.831, 7.644], [0.907, 7.991, 6.566], [0.782, 9.41, 12.362], [6.44, 8.06, 11.345], [1.533, 2.036, 8.462], [0.465, 9.435, 13.918], [8.243, 2.182, 8.672], [1.536, 4.99, 10.348], [2.145, 10.183, 7.484], [6.48, 2.259, 6.693], [1.923, 9.954, 11.327], [10.131, 0.107, 7.914], [10.202, 5.732, 6.988], [9.184, 2.687, 14.083], [7.892, 6.78, 6.275], [8.597, 5.654, 7.219], [3.987, 2.076, 7.502], [8.492, 9.428, 6.037], [6.152, 3.008, 10.158], [1.026, 5.675, 11.718], [3.741, 6.483, 10.014], [1.287, 2.16, 14.429], [5.31, 1.259, 7.134], [0.48, 10.253, 5.478], [3.537, 1.98, 10.124], [3.064, 2.584, 8.7], [1.189, 10.351, 9.97], [2.273, 6.702, 12.157], [2.675, 5.5, 9.335], [3.582, 7.336, 11.369], [7.905, 2.649, 13.051], [9.192, 1.455, 19.034], [5.169, 0.785, 11.848], [2.063, 9.804, 23.557], [3.903, 10.533, 16.132], [2.197, 1.733, 21.172], [7.346, 0.682, 21.596], [9.061, 9.804, 23.556], [8.891, 10.773, 17.509], [2.131, 6.799, 21.16], [3.813, 9.478, 25.37], [7.039, 0.753, 16.95], [10.297, 4.364, 19.041], [8.994, 6.9, 19.29], [2.058, 1.831, 23.356], [5.933, 2.516, 17.814], [0.388, 5.792, 21.652], [2.727, 5.736, 19.434], [5.562, 4.552, 23.556], [8.677, 3.5, 21.076], [9.063, 4.556, 23.559], [5.095, 7.072, 16.494], [7.5, 5.895, 21.507], [3.811, 1.785, 25.31], [0.311, 7.037, 25.32], [3.813, 0.417, 23.839], [3.11, 8.186, 17.431], [7.312, 7.036, 25.315], [2.063, 4.556, 23.554], [5.409, 6.399, 19.839], [5.898, 9.189, 20.442], [3.82, 0.621, 21.563], [6.988, 7.663, 19.21], [0.314, 4.226, 25.369], [3.276, 8.356, 21.187], [5.562, 8.332, 24.946], [0.311, 0.419, 23.84], [5.565, 0.713, 20.613], [7.31, 4.226, 25.371], [1.194, 7.631, 19.338], [0.311, 9.48, 25.369], [9.06, 1.832, 23.359], [3.115, 3.424, 20.99], [0.453, 2.785, 18.105], [4.04, 9.749, 13.452], [6.739, 3.643, 13.574], [9.02, 1.639, 21.155], [9.379, 5.22, 20.535], [9.061, 8.332, 24.946], [9.063, 7.083, 23.362], [3.813, 7.036, 25.318], [5.561, 3.08, 24.945], [5.559, 1.831, 23.359], [0.311, 1.786, 25.312], [4.507, 4.454, 20.106], [7.31, 9.477, 25.37], [5.65, 8.454, 17.942], [5.56, 7.079, 23.362], [0.335, 1.015, 21.698], [9.062, 3.081, 24.945], [2.061, 8.333, 24.95], [6.919, 6.362, 17.58], [7.289, 7.348, 21.306], [0.312, 5.671, 23.847], [5.563, 9.802, 23.554], [3.813, 5.67, 23.844], [7.312, 1.785, 25.316], [5.098, 7.63, 21.436], [7.312, 5.668, 23.844], [2.06, 7.083, 23.365], [2.062, 3.081, 24.942], [7.313, 0.419, 23.842], [3.812, 4.227, 25.37], [1.758, 9.38, 14.886], [4.965, 2.739, 16.02], [0.85, 6.55, 16.925], [8.291, 8.566, 16.066], [9.995, 8.537, 19.323], [5.85, 2.793, 19.981], [3.46, 4.375, 14.71], [5.123, 7.26, 11.993], [10.154, 9.116, 20.864], [4.441, 3.857, 18.207], [10.501, 9.434, 17.808], [2.178, 6.768, 17.911], [3.807, 2.868, 12.763], [5.094, 3.547, 14.266], [8.236, 9.306, 18.844], [1.79, 3.534, 16.994], [10.03, 1.706, 16.45], [5.528, 10.096, 17.12], [7.46, 3.75, 17.246], [0.934, 4.595, 12.898], [3.75, 7.477, 14.862], [3.612, 9.234, 14.951], [3.471, 3.925, 16.547], [2.189, 3.53, 13.634], [8.713, 7.346, 14.953], [5.166, 0.731, 18.619], [1.549, 1.748, 19.317], [10.025, 0.142, 14.425]]}, "run_times": ["melt and quench of 2 cells with the learned potential PET-MAD, 64 runs (172 atoms): 3,094 to 6,171 s each on 4 vCPUs (AMD EPYC, Intel Xeon).", "r²SCAN relaxation, 128 runs (172 atoms): 133 to 1,219 s each on 16 vCPUs (AMD EPYC, Intel Xeon).", "HSE06 single point, 4 runs (172 atoms): 680 to 1,584 s each on 16 vCPUs (AMD EPYC, Intel Xeon)."]}